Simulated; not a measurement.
{"formula": "Fe4Ni15Zn", "space_group": "P4/mmm", "property": "relaxed structure and formation energy", "method": {"name": "r²SCAN", "program": "dft", "known_error": "On magnetic metals in our tests, it missed measured formation enthalpies by 0.08 eV per atom and volumes by 2% on average. Its competing phases and elements may have used any of our builds. Put on one zero, their energies agreed within 0.13 meV per atom in nine of ten, but about one magnetic run in fifty ended in another state."}, "notes": ["A learned potential took the relaxation's first steps, and DFT finished it. No distortion of lower symmetry was looked for, except any that an order of spins or orbitals brings, so the crystal may be unstable against one.", "The hull is built from a list of measured and predicted phases of these elements, in the same method. Most of those were relaxed by a learned potential and then loosely by DFT, which in a few left the potential's cell as it was.", "In our tests the cohesive energies of 22 transition metals missed by 0.4 eV per atom on average, and a compound carries its elements' errors in proportion.", "The states at the Fermi level are averaged over about 0.1 eV.", "A label such as Fe1 counts that element's sites, in the structure's order.", "The formation energy is relative to ferromagnetic bcc Fe, ferromagnetic fcc Ni and hcp Zn.", "Our list of phases has no other structure of this formula, so none was compared.", "r²SCAN puts the magnetic metals Cr, Fe and Co too low in energy beside many of their compounds, so one that has been made can seem unstable, most of all where that element is among its competing phases. In our tests, the formation energies of CoSb, Co₂P, Zr₂Co, HfCo₂, FeGe, FeSi and Cr₃Si lay about 0.1 to 0.2 eV per atom above measured ones, but those of Pt's alloys with Cr or Fe (CrPt₃, FePt, FePt₃ and Fe₃Pt) lay about as far below.", "r²SCAN can give a metal moments that are too large, or that the real one lacks, and can choose the wrong order."], "structure": {"cell": {"a": 3.519, "c": 17.544}, "sites": [["Fe", "2g", 0, 0, 0.199], ["Fe", "2g", 0, 0, 0.3998], ["Ni", "1c", 0.5, 0.5, 0], ["Ni", "2e", 0, 0.5, 0.5], ["Ni", "2h", 0.5, 0.5, 0.2013], ["Ni", "2h", 0.5, 0.5, 0.4003], ["Ni", "4i", 0, 0.5, 0.102], ["Ni", "4i", 0, 0.5, 0.3004], ["Zn", "1a", 0, 0, 0]], "relaxed_in": "r²SCAN", "before_relaxation": {"source": "a calculated one from the Alexandria database", "space_group": "P4/mmm", "cell": {"a": 3.555, "c": 17.668}, "sites": [["Fe", "2g", 0, 0, 0.1993], ["Fe", "2g", 0, 0, 0.3999], ["Ni", "1c", 0.5, 0.5, 0], ["Ni", "2e", 0, 0.5, 0.5], ["Ni", "2h", 0.5, 0.5, 0.2016], ["Ni", "2h", 0.5, 0.5, 0.4004], ["Ni", "4i", 0, 0.5, 0.1028], ["Ni", "4i", 0, 0.5, 0.3008], ["Zn", "1a", 0, 0, 0]]}}, "values": {"formation_energy_eV_per_atom": -0.132, "energy_above_hull_meV_per_atom": 0, "cohesive_energy_eV_per_atom": 4.63, "band_gap_eV": 0.0, "states_at_fermi_level_per_eV_per_atom": 0.51, "unenhanced_sommerfeld_coefficient_mJ_per_K2_per_mol_of_atoms": 1.2, "density_g_per_cm3": 8.94, "volume_Å3_per_atom": 10.86, "magnetic_order": "ferromagnetic", "kind_of_order_is_decided_in_this_method": true, "net_moment_μB_per_formula_unit": 22.32, "dimensions_of_bonding": 3, "is_polar": false, "nearest_neighbours_Å": {"Fe–Ni": 2.45, "Ni–Ni": 2.47, "Ni–Zn": 2.49}, "neighbours": {"Fe1 and Fe2": "12 Ni at 2.45 to 2.50 Å [cuboctahedron]", "Ni1": "4 Zn at 2.49 Å and 8 Ni at 2.51 Å [cuboctahedron]", "Ni2, Ni3, Ni4 and Ni6": "8 Ni at 2.47 to 2.49 Å and 4 Fe at 2.48 to 2.50 Å [cuboctahedron]", "Ni5": "2 Fe at 2.45 Å, 8 Ni (2 at 2.48, 4 at 2.49 and 2 at 2.51 Å) and 2 Zn at 2.51 Å [cuboctahedron]", "Zn": "12 Ni (4 at 2.49 and 8 at 2.51 Å) [cuboctahedron]"}, "shortest_distances_of_other_pairs_Å": {"Fe–Zn": 3.49, "Fe–Fe": 3.52, "Zn–Zn": 3.52}, "lowest_mixture_of_other_formulas": [{"formula": "Fe3Ni12Zn", "space_group": "P4/mmm", "share_of_atoms": 0.8, "formation_energy_eV_per_atom": -0.133, "structure_is_from": "Alexandria"}, {"formula": "FeNi3", "space_group": "Pm-3m", "share_of_atoms": 0.2, "formation_energy_eV_per_atom": -0.13, "structure_is_from": "the Materials Project"}], "energy_above_that_mixture_meV_per_atom": 0}, "notes_on_the_results": {"notes": ["The relaxed crystal is itself among the listed phases, one from Alexandria."]}, "run_times": {"relaxation_and_ground_state": ["The learned potential PET-OMat, first guess at the structure, which DFT may not use (20 atoms): 8 s on 4 vCPUs (AMD EPYC).", "r²SCAN single point, 29 runs: from 17 s (20 atoms, 256 k-points, light settings) to 12 min (40 atoms, 128 k-points, spin-polarised, light settings) on 4 vCPUs, summing to 1.8 h.", "r²SCAN single point (80 atoms, 64 k-points, spin-polarised, light settings): 2.5 min on 16 vCPUs (AMD EPYC).", "r²SCAN relaxation (20 atoms, 256 k-points, spin-polarised, 5 steps): 2.5 min on 4 vCPUs (Intel Xeon Platinum 8488C).", "r²SCAN relaxation (40 atoms, 128 k-points, spin-polarised, 5 steps): 54 s on 16 vCPUs (AMD EPYC 9R45).", "r²SCAN single point with band energies (20 atoms, 968 k-points, bands at 130 k-points, spin-polarised): 3.2 min on 4 vCPUs (Intel Xeon 6975P-C).", "Together these used 8.6 vCPU-hours."]}}